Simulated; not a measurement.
{"formula": "SrCrO4", "space_group": "I4_1/amd", "property": "band gap", "method": {"name": "HSE06, without phonons or spin–orbit coupling, but for the values that name the coupling", "program": "dft", "known_error": "We have no test on chromates, and in our tests on 35 oxides of other early transition metals with wide gaps, HSE06 lay 1.0 eV above the measured edge of absorption on average."}, "notes": ["The chromate ion also absorbs light below this gap, by an excitation within the ion, so the gap is no edge of absorption."], "values": {"band_gap_eV": 3.86, "gap_type": "direct", "valence_top_at": "Γ", "conduction_bottom_at": "Γ", "least_direct_gap_eV": 3.86, "band_gap_with_spin_orbit_eV": 3.86}, "measured": ["Measured on SrCrO4 (P21/c): band gap 2.44 eV (powder, UV-visible diffuse reflectance).", "Measured on SrCrO4 (P21/c): band gap 2.44 eV."], "structure": {"origin_choice": 2, "cell": {"a": 7.533, "c": 6.523}, "sites": [["Sr", "4a", 0, 0.75, 0.125], ["Cr", "4b", 0, 0.25, 0.375], ["O", "16h", 0, 0.0768, 0.2225]], "relaxed_in": "r²SCAN", "starting_structure": "a calculated one from the Open Quantum Materials Database"}, "ground_state": {"method": "r²SCAN", "program": "dft", "energy_above_hull_meV_per_atom": 9, "band_gap_eV": 2.76, "magnetic_order": "none"}, "notes_on_the_results": {"notes": ["Spin–orbit coupling doesn't change the gap in r²SCAN on this structure, and so is taken not to change HSE06's.", "The remaining notes are on the crystal's structure and ground state.", "The crystal lies 9 meV per atom above another structure of this formula, a measured one (COD 9014695) in space group P2_1/c."]}, "run_times": {"this_property": ["HSE06 single point with band energies (12 atoms, 45 k-points, bands at 4 k-points): 11 s on 16 vCPUs (AMD EPYC).", "r²SCAN+SOC single point with band energies (12 atoms, 45 k-points, with a search for the band edges over many further k-points): 9 s on 16 vCPUs (AMD EPYC).", "Together these used 5.3 vCPU-minutes.", "Of these, the runs added for a study of the band edges with spin–orbit coupling (methods run: r²SCAN+SOC) used 2.4 vCPU-minutes.", "A calculation may also rest on runs that weren't added for it."]}}